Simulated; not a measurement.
{"formula": "BaNi2Ge", "space_group": "Pmmn", "property": "surface energy and work function", "of": {"face": "(0 0 1)", "termination": "Ba, with Ni2Ge at 1.70 Å beneath it as cut"}, "method": {"name": "r²SCAN on a slab", "program": "dft", "known_error": "In our r²SCAN tests, work functions were 0.2 eV too low on average and up to 0.7 (37 faces of 16 crystals), and five elements' mean surface energies within 21% of measurement; compounds' are untested."}, "notes": ["Those differ slightly, which adds to the error of any difference between the runs, and can by itself fail a check.", "The slab has no spin, so any moment that Ni would take up at the face is left out.", "The surface stress is rough: in our test on one face of a metal, it went from 0.8 to 1.9 N/m with the mesh and the thickness.", "The cut breaks 14.6 Ba–Ge (3.72 Å) and 14.6 Ba–Ni (3.38 Å) bonds per nm², for the two new faces together.", "The slab is bare and stoichiometric. A learned potential (PET-OMat) chose its cut and starting positions, from which r²SCAN relaxed it. A reconstruction may have been missed, and no other thickness was tried."], "values": {"surface_energy_J_per_m2": 0.54, "work_function_eV": 1.59, "tensile_surface_stress_averaged_over_directions_N_per_m": 1.1, "outer_atoms_move_out_from_slab_middle_A": {"Ba": -0.13}}, "structure": {"origin_choice": 2, "cell": {"a": 4.128, "b": 6.658, "c": 5.968}, "sites": [["Ba", "2a", 0.25, 0.25, 0.1204], ["Ni", "4e", 0.25, 0.0655, 0.5922], ["Ge", "2b", 0.25, 0.75, 0.3979]], "relaxed_in": "r²SCAN", "starting_structure": "a calculated one from the Open Quantum Materials Database", "slab": {"atoms": 24, "thickness_A": 17.9, "surface_cell": {"a": 4.13, "b": 6.66, "gamma": 90.0}}}, "ground_state": {"method": "r²SCAN", "program": "dft", "energy_above_hull_meV_per_atom": 19, "magnetic_order": "none"}, "run_times": {"this_property": ["The learned potential PET-OMat, first guess at the structure, which DFT may not use (8 atoms): 9 s on 4 vCPUs (Intel Xeon).", "The learned potential PET-OMat, screening and relaxations of candidate slabs, 3 runs (at most 112 atoms): from 26 s (1 face) to 1.9 min (13 faces) on 16 vCPUs (Intel Xeon), summing to 2.8 min.", "r²SCAN relaxation in a fixed cell, 3 runs (cell with vacuum): from 20 s (16 atoms, 63 k-points, 5 steps) to 41 s (24 atoms, 54 k-points, 4 steps) on 16 vCPUs (AMD EPYC), summing to 98 s.", "r²SCAN single point (24 atoms, 126 k-points, cell with vacuum): 72 s on 16 vCPUs (AMD EPYC).", "r²SCAN single point, 5 runs: from 16 s (8 atoms, 1,386 k-points) to 35 s (24 atoms, 98 k-points, cell with vacuum) on 16 vCPUs (AMD EPYC), summing to 2.0 min.", "Together these used 2.0 vCPU-hours.", "These runs were for 3 cuts of its faces together."]}}